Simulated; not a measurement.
{"material": "amorphous Pr₀.₈Hf₀.₂O₁.₆ on 4H-SiC", "family": "amorphous insulators on GaN and silicon carbide", "design": {"channel": "4H-SiC", "host": "Pr", "guest": "Hf", "share": 0.2, "nitrogen": 0}, "what": "one periodic stack of partly crystallised Pr₀.₈Hf₀.₂O₁.₆ and 4H-SiC(0001), with two interfaces", "formula": "Hf7Pr28C120H24O68Si120", "method": "Quenched from the melt with the learned potential PET-MAD, and partly relaxed in r²SCAN (our DFT code) with the channel's inner planes held. The barriers use this stack's line-up, HSE06 edges for the channel, and dielectric-dependent PBE0 edges for the vibrating glass. The channel is two mirrored halves, whose backs are capped with hydrogen and face each other across a gap.", "check_against_measurements": {"summary": "Barriers for holes were compared with 18 photoemission values from three groups, mostly of simple oxides on GaN. A change of insulator within one group's values was 0.63 eV off, against 1.03 eV for predicting no change, but among the metal oxides alone it was hardly better than predicting no change. Barriers for electrons failed the same check (1.6 eV off, no better than no change), and oxynitrides, the interface's own dipole and the other properties are unchecked.", "properties": {"barrier for holes": {"bar": "missed, with an error in a change of 0.63 eV, where 0.5 was allowed and predicting no change gives 1.03", "least_change_taken_as_resolved": "0.65 eV"}}, "failed": {"barrier for electrons": "an error in a change of 1.63 eV, against a bar of 0.50 and 1.60 for predicting no change"}}, "known_limit": "Against 12 measured cases on GaN and SiC, ten of this method's conduction edges were within about 0.8 eV, as often high as low. MgO's was about 3 eV too low, and that of an oxide of Al and Ti 1.5 eV too high. So a change in the barrier for electrons between insulators was no better than predicting none. Where our DFT code holds a lanthanide's 4f shell in the core, it uses pslibrary's PAW files with an added f projector. That projector was set by agreement with VASP, so a repeat in VASP isn't wholly independent.", "caveats": ["The learned potential treated Pr as La. DFT has Pr with its 4f shell in the core, so the edges leave out any 4f levels.", "By our own rule, a cell is partly crystallised if its cations' strongest Bragg peak is over half a perfect crystal's. Glassy ones have 0.15 to 0.4 of it, and some lie between.", "The hybrid's gaps of these glasses can miss those of real films by about 2 eV either way. Silica's is 9.9 eV against a measured 8.9 (Afanas'ev and Stesmans, 2000), and MgO's barriers on GaN are 2.3 eV for holes and 0.1 for electrons, against a measured 1.2 and 2.8 (Supardan and colleagues, 2019)."], "caution": "Some of these results are doubtful; see the notes after them.", "quench_ps": 13.8, "partly_crystallised": true, "strongest_bragg_peak_of_the_cations": 0.548, "barriers_ev": {"electrons": -0.664, "holes": 2.767}, "r2scan_gap_at_one_k_point_ev": 1.781, "largest_force_left_ev_angstrom": 0.427, "structure_from_learned_potential": {"lattice_angstrom": [[9.228, 5.328, 0.0], [-9.228, 5.328, 0.0], [0.0, 0.0, 46.421]], "sites_fractional": [["Si", 0.0014, 0.5073, 0.5894], ["Si", 0.1692, 0.8364, 0.5904], ["Si", 0.9984, 0.0015, 0.5927], ["Si", 0.1673, 0.3339, 0.5902], ["Si", 0.3354, 0.6682, 0.5909], ["Si", 0.3367, 0.1683, 0.5913], ["Si", 0.4953, 0.4956, 0.5894], ["Si", 0.6671, 0.8376, 0.5897], ["Si", 0.5045, 0.0061, 0.5911], ["Si", 0.6705, 0.3388, 0.5888], ["Si", 0.8278, 0.6665, 0.5917], ["Si", 0.8393, 0.175, 0.5903], ["C", 0.1706, 0.6712, 0.5767], ["C", 0.3364, 0.0032, 0.5774], ["C", 0.1676, 0.1664, 0.5781], ["C", 0.3319, 0.5006, 0.5766], ["C", 0.5001, 0.8372, 0.5772], ["C", 0.5, 0.333, 0.5761], ["C", 0.6628, 0.6667, 0.5772], ["C", 0.8355, 0.0042, 0.5772], ["C", 0.6698, 0.1698, 0.5768], ["C", 0.8343, 0.5053, 0.5762], ["C", 0.9987, 0.8343, 0.5783], ["C", 0.0041, 0.3393, 0.5766], ["Si", 0.1675, 0.6676, 0.5361], ["Si", 0.334, 0.0007, 0.5364], ["Si", 0.1666, 0.1661, 0.5367], ["Si", 0.3327, 0.5001, 0.536], ["Si", 0.4997, 0.8342, 0.5363], ["Si", 0.4996, 0.333, 0.5358], ["Si", 0.6661, 0.6665, 0.5363], ["Si", 0.8341, 0.0008, 0.5364], ["Si", 0.667, 0.1667, 0.5361], ["Si", 0.8336, 0.5014, 0.5359], ["Si", 0.9994, 0.8335, 0.5369], ["Si", 0.0008, 0.3343, 0.536], ["C", 0.1667, 0.5, 0.5227], ["C", 0.3333, 0.8333, 0.5227], ["C", 0.1667, 1.0, 0.5227], ["C", 0.3333, 0.3333, 0.5227], ["C", 0.5, 0.6667, 0.5227], ["C", 0.5, 0.1667, 0.5227], ["C", 0.6667, 0.5, 0.5227], ["C", 0.8333, 0.8333, 0.5227], ["C", 0.6667, 1.0, 0.5227], ["C", 0.8333, 0.3333, 0.5227], ["C", 0.0, 0.6667, 0.5227], ["C", 0.0, 0.1667, 0.5227], ["Si", 0.1667, 0.5, 0.4819], ["Si", 0.3333, 0.8333, 0.4819], ["Si", 0.1667, 1.0, 0.4819], ["Si", 0.3333, 0.3333, 0.4819], ["Si", 0.5, 0.6667, 0.4819], ["Si", 0.5, 0.1667, 0.4819], ["Si", 0.6667, 0.5, 0.4819], ["Si", 0.8333, 0.8333, 0.4819], ["Si", 0.6667, 1.0, 0.4819], ["Si", 0.8333, 0.3333, 0.4819], ["Si", 0.0, 0.6667, 0.4819], ["Si", 0.0, 0.1667, 0.4819], ["C", 0.1667, 0.6667, 0.4683], ["C", 0.3333, 0.0, 0.4683], ["C", 0.1667, 0.1667, 0.4683], ["C", 0.3333, 0.5, 0.4683], ["C", 0.5, 0.8333, 0.4683], ["C", 0.5, 0.3333, 0.4683], ["C", 0.6667, 0.6667, 0.4683], ["C", 0.8333, 0.0, 0.4683], ["C", 0.6667, 0.1667, 0.4683], ["C", 0.8333, 0.5, 0.4683], ["C", 0.0, 0.8333, 0.4683], ["C", 0.0, 0.3333, 0.4683], ["Si", 0.1667, 0.6667, 0.4276], ["Si", 0.3333, 0.0, 0.4276], ["Si", 0.1667, 0.1667, 0.4276], ["Si", 0.3333, 0.5, 0.4276], ["Si", 0.5, 0.8333, 0.4276], ["Si", 0.5, 0.3333, 0.4276], ["Si", 0.6667, 0.6667, 0.4276], ["Si", 0.8333, 0.0, 0.4276], ["Si", 0.6667, 0.1667, 0.4276], ["Si", 0.8333, 0.5, 0.4276], ["Si", 0.0, 0.8333, 0.4276], ["Si", 0.0, 0.3333, 0.4276], ["C", 1.0, 0.5, 0.4142], ["C", 0.1667, 0.8333, 0.4142], ["C", 0.0, 0.0, 0.4142], ["C", 0.1667, 0.3333, 0.4142], ["C", 0.3333, 0.6667, 0.4142], ["C", 0.3333, 0.1667, 0.4142], ["C", 0.5, 0.5, 0.4142], ["C", 0.6667, 0.8333, 0.4142], ["C", 0.5, 1.0, 0.4142], ["C", 0.6667, 0.3333, 0.4142], ["C", 0.8333, 0.6667, 0.4142], ["C", 0.8333, 0.1667, 0.4142], ["Si", 1.0, 0.5, 0.3734], ["Si", 0.1667, 0.8333, 0.3734], ["Si", 0.0, 0.0, 0.3734], ["Si", 0.1667, 0.3333, 0.3734], ["Si", 0.3333, 0.6667, 0.3734], ["Si", 0.3333, 0.1667, 0.3734], ["Si", 0.5, 0.5, 0.3734], ["Si", 0.6667, 0.8333, 0.3734], ["Si", 0.5, 1.0, 0.3734], ["Si", 0.6667, 0.3333, 0.3734], ["Si", 0.8333, 0.6667, 0.3734], ["Si", 0.8333, 0.1667, 0.3734], ["C", 0.1667, 0.6667, 0.3598], ["C", 0.3333, 0.0, 0.3598], ["C", 0.1667, 0.1667, 0.3598], ["C", 0.3333, 0.5, 0.3598], ["C", 0.5, 0.8333, 0.3598], ["C", 0.5, 0.3333, 0.3598], ["C", 0.6667, 0.6667, 0.3598], ["C", 0.8333, 0.0, 0.3598], ["C", 0.6667, 0.1667, 0.3598], ["C", 0.8333, 0.5, 0.3598], ["C", 0.0, 0.8333, 0.3598], ["C", 0.0, 0.3333, 0.3598], ["H", 0.1667, 0.6667, 0.3367], ["H", 0.3333, 0.0, 0.3367], ["H", 0.1667, 0.1667, 0.3367], ["H", 0.3333, 0.5, 0.3367], ["H", 0.5, 0.8333, 0.3367], ["H", 0.5, 0.3333, 0.3367], ["H", 0.6667, 0.6667, 0.3367], ["H", 0.8333, 0.0, 0.3367], ["H", 0.6667, 0.1667, 0.3367], ["H", 0.8333, 0.5, 0.3367], ["H", 0.0, 0.8333, 0.3367], ["H", 0.0, 0.3333, 0.3367], ["Si", 0.9963, 0.4993, 0.9992], ["Si", 0.1602, 0.83, 0.0008], ["Si", 0.0024, 0.9991, 0.0004], ["Si", 0.1696, 0.3321, 0.9999], ["Si", 0.3286, 0.6661, 0.0013], ["Si", 0.3343, 0.1623, 0.0004], ["Si", 0.4991, 0.5036, 0.0003], ["Si", 0.669, 0.8341, 0.9986], ["Si", 0.4935, 0.9935, 0.9993], ["Si", 0.6675, 0.343, 1.0], ["Si", 0.8324, 0.6702, 0.0015], ["Si", 0.8381, 0.1647, 0.997], ["C", 0.1628, 0.6643, 0.0138], ["C", 0.3311, 0.9958, 0.014], ["C", 0.1686, 0.166, 0.0136], ["C", 0.332, 0.5008, 0.0138], ["C", 0.5006, 0.8319, 0.013], ["C", 0.4982, 0.3351, 0.0134], ["C", 0.6644, 0.6684, 0.0139], ["C", 0.8334, 0.9999, 0.0126], ["C", 0.6669, 0.1676, 0.0101], ["C", 0.8338, 0.5025, 0.0142], ["C", 0.9988, 0.8342, 0.0149], ["C", 0.9999, 0.332, 0.012], ["Si", 0.1656, 0.666, 0.0544], ["Si", 0.3329, 0.9992, 0.0544], ["Si", 0.167, 0.1665, 0.0542], ["Si", 0.333, 0.5001, 0.0544], ["Si", 0.5004, 0.8331, 0.0541], ["Si", 0.4998, 0.3339, 0.0542], ["Si", 0.666, 0.6673, 0.0544], ["Si", 0.833, 0.0, 0.0538], ["Si", 0.6671, 0.1669, 0.0531], ["Si", 0.8336, 0.5003, 0.0544], ["Si", 1.0, 0.8337, 0.0548], ["Si", 0.9996, 0.3327, 0.0535], ["C", 0.1667, 0.5, 0.0677], ["C", 0.3333, 0.8333, 0.0677], ["C", 0.1667, 1.0, 0.0677], ["C", 0.3333, 0.3333, 0.0677], ["C", 0.5, 0.6667, 0.0677], ["C", 0.5, 0.1667, 0.0677], ["C", 0.6667, 0.5, 0.0677], ["C", 0.8333, 0.8333, 0.0677], ["C", 0.6667, 1.0, 0.0677], ["C", 0.8333, 0.3333, 0.0677], ["C", 0.0, 0.6667, 0.0677], ["C", 0.0, 0.1667, 0.0677], ["Si", 0.1667, 0.5, 0.1085], ["Si", 0.3333, 0.8333, 0.1085], ["Si", 0.1667, 1.0, 0.1085], ["Si", 0.3333, 0.3333, 0.1085], ["Si", 0.5, 0.6667, 0.1085], ["Si", 0.5, 0.1667, 0.1085], ["Si", 0.6667, 0.5, 0.1085], ["Si", 0.8333, 0.8333, 0.1085], ["Si", 0.6667, 1.0, 0.1085], ["Si", 0.8333, 0.3333, 0.1085], ["Si", 0.0, 0.6667, 0.1085], ["Si", 0.0, 0.1667, 0.1085], ["C", 0.1667, 0.6667, 0.1221], ["C", 0.3333, 0.0, 0.1221], ["C", 0.1667, 0.1667, 0.1221], ["C", 0.3333, 0.5, 0.1221], ["C", 0.5, 0.8333, 0.1221], ["C", 0.5, 0.3333, 0.1221], ["C", 0.6667, 0.6667, 0.1221], ["C", 0.8333, 0.0, 0.1221], ["C", 0.6667, 0.1667, 0.1221], ["C", 0.8333, 0.5, 0.1221], ["C", 0.0, 0.8333, 0.1221], ["C", 0.0, 0.3333, 0.1221], ["Si", 0.1667, 0.6667, 0.1627], ["Si", 0.3333, 0.0, 0.1627], ["Si", 0.1667, 0.1667, 0.1627], ["Si", 0.3333, 0.5, 0.1627], ["Si", 0.5, 0.8333, 0.1627], ["Si", 0.5, 0.3333, 0.1627], ["Si", 0.6667, 0.6667, 0.1627], ["Si", 0.8333, 0.0, 0.1627], ["Si", 0.6667, 0.1667, 0.1627], ["Si", 0.8333, 0.5, 0.1627], ["Si", 0.0, 0.8333, 0.1627], ["Si", 0.0, 0.3333, 0.1627], ["C", 1.0, 0.5, 0.1762], ["C", 0.1667, 0.8333, 0.1762], ["C", 0.0, 0.0, 0.1762], ["C", 0.1667, 0.3333, 0.1762], ["C", 0.3333, 0.6667, 0.1762], ["C", 0.3333, 0.1667, 0.1762], ["C", 0.5, 0.5, 0.1762], ["C", 0.6667, 0.8333, 0.1762], ["C", 0.5, 1.0, 0.1762], ["C", 0.6667, 0.3333, 0.1762], ["C", 0.8333, 0.6667, 0.1762], ["C", 0.8333, 0.1667, 0.1762], ["Si", 1.0, 0.5, 0.217], ["Si", 0.1667, 0.8333, 0.217], ["Si", 0.0, 0.0, 0.217], ["Si", 0.1667, 0.3333, 0.217], ["Si", 0.3333, 0.6667, 0.217], ["Si", 0.3333, 0.1667, 0.217], ["Si", 0.5, 0.5, 0.217], ["Si", 0.6667, 0.8333, 0.217], ["Si", 0.5, 1.0, 0.217], ["Si", 0.6667, 0.3333, 0.217], ["Si", 0.8333, 0.6667, 0.217], ["Si", 0.8333, 0.1667, 0.217], ["C", 0.1667, 0.6667, 0.2305], ["C", 0.3333, 0.0, 0.2305], ["C", 0.1667, 0.1667, 0.2305], ["C", 0.3333, 0.5, 0.2305], ["C", 0.5, 0.8333, 0.2305], ["C", 0.5, 0.3333, 0.2305], ["C", 0.6667, 0.6667, 0.2305], ["C", 0.8333, 0.0, 0.2305], ["C", 0.6667, 0.1667, 0.2305], ["C", 0.8333, 0.5, 0.2305], ["C", 0.0, 0.8333, 0.2305], ["C", 0.0, 0.3333, 0.2305], ["H", 0.1667, 0.6667, 0.2536], ["H", 0.3333, 0.0, 0.2536], ["H", 0.1667, 0.1667, 0.2536], ["H", 0.3333, 0.5, 0.2536], ["H", 0.5, 0.8333, 0.2536], ["H", 0.5, 0.3333, 0.2536], ["H", 0.6667, 0.6667, 0.2536], ["H", 0.8333, 0.0, 0.2536], ["H", 0.6667, 0.1667, 0.2536], ["H", 0.8333, 0.5, 0.2536], ["H", 0.0, 0.8333, 0.2536], ["H", 0.0, 0.3333, 0.2536], ["Pr", 0.33, 0.8192, 0.6596], ["O", 0.0859, 0.633, 0.6817], ["Pr", 0.5135, 0.951, 0.7285], ["O", 0.8826, 0.8149, 0.9107], ["O", 0.6429, 0.2265, 0.8487], ["O", 0.8957, 0.9039, 0.7591], ["Pr", 0.4214, 0.4616, 0.8069], ["O", 0.325, 0.6703, 0.965], ["O", 0.4726, 0.4733, 0.6245], ["O", 0.233, 0.1858, 0.6894], ["Pr", 0.5687, 0.6582, 0.6569], ["Pr", 0.6552, 0.1783, 0.7999], ["O", 0.4985, 0.4307, 0.733], ["O", 0.8463, 0.1567, 0.9606], ["Hf", 0.478, 0.6779, 0.9411], ["Hf", 0.3165, 0.3148, 0.6545], ["O", 0.8103, 0.6658, 0.6268], ["O", 0.4691, 0.8032, 0.9086], ["O", 0.1391, 0.8572, 0.7973], ["Pr", 0.3472, 0.3063, 0.9333], ["O", 0.8417, 0.8571, 0.8293], ["Pr", 0.2372, 0.1023, 0.791], ["O", 0.8265, 0.6791, 0.9672], ["Pr", 0.7783, 0.0259, 0.661], ["O", 0.5082, 0.3429, 0.6741], ["O", 0.302, 0.5595, 0.7834], ["Hf", 0.6497, 0.4248, 0.761], ["O", 0.0695, 0.1511, 0.912], ["O", 0.4289, 0.8307, 0.8443], ["O", 0.9864, 0.4968, 0.964], ["Pr", 0.9044, 0.6769, 0.8087], ["O", 0.5015, 0.2934, 0.7921], ["O", 0.5707, 0.7652, 0.7419], ["O", 0.6683, 0.8325, 0.9619], ["O", 0.729, 0.2273, 0.6768], ["O", 0.8103, 0.4172, 0.7852], ["O", 0.022, 0.8258, 0.7125], ["Pr", 0.9907, 0.8174, 0.6567], ["O", 0.0718, 0.5693, 0.8223], ["O", 0.0038, 0.5197, 0.6241], ["Pr", 0.0235, 0.1454, 0.8606], ["O", 0.2653, 0.2371, 0.8357], ["O", 0.3442, 0.6685, 0.6263], ["O", 0.3379, 0.5107, 0.9154], ["O", 0.7854, 0.9967, 0.8914], ["O", 0.9903, 0.9991, 0.6282], ["Pr", 0.295, 0.7673, 0.8009], ["O", 0.7829, 0.5594, 0.8518], ["O", 0.5914, 0.2294, 0.7382], ["O", 0.8365, 0.5405, 0.7321], ["O", 0.511, 0.0211, 0.6274], ["Pr", 0.3366, 0.5528, 0.7318], ["O", 0.4611, 0.1092, 0.9014], ["Pr", 0.8361, 0.2963, 0.723], ["Pr", 0.5262, 0.3404, 0.8673], ["O", 0.4793, 0.977, 0.964], ["O", 0.8854, 0.2074, 0.8267], ["O", 0.1708, 0.3276, 0.6264], ["Hf", 0.0678, 0.6697, 0.7218], ["O", 0.2754, 0.0965, 0.7422], ["Pr", 0.0398, 0.4027, 0.6574], ["Hf", 0.5622, 0.2041, 0.6535], ["O", 0.1786, 0.8431, 0.6257], ["Pr", 0.6499, 0.1834, 0.9391], ["Pr", 0.2966, 0.6107, 0.8735], ["Pr", 0.584, 0.0098, 0.8743], ["O", 0.9522, 0.1914, 0.6963], ["O", 0.6638, 0.843, 0.6248], ["O", 0.6074, 0.4792, 0.9054], ["O", 0.8309, 0.3456, 0.9073], ["Pr", 0.2804, 0.8655, 0.929], ["O", 0.6703, 0.3658, 0.9648], ["O", 0.6719, 0.3421, 0.6236], ["O", 0.0028, 0.9981, 0.9655], ["O", 0.4889, 0.5571, 0.8512], ["O", 0.4916, 0.516, 0.9646], ["O", 0.2815, 0.7615, 0.7323], ["O", 0.1313, 0.6418, 0.9036], ["Pr", 0.7282, 0.9002, 0.787], ["O", 0.517, 0.9484, 0.7811], ["O", 0.1455, 0.8199, 0.9661], ["O", 0.8563, 0.1944, 0.6252], ["Hf", 0.8949, 0.9861, 0.9305], ["O", 0.3223, 0.4838, 0.6783], ["Pr", 0.7626, 0.7222, 0.7262], ["Pr", 0.8998, 0.4123, 0.8586], ["Pr", 0.0626, 0.3921, 0.9288], ["O", 0.3448, 0.1544, 0.9655], ["O", 0.4271, 0.061, 0.6883], ["Pr", 0.0557, 0.091, 0.727], ["O", 0.7933, 0.8199, 0.6812], ["O", 0.5359, 0.8503, 0.6828], ["O", 0.1835, 0.3336, 0.9648], ["O", 0.8129, 0.1459, 0.7626], ["O", 0.1574, 0.2512, 0.7699], ["O", 0.0891, 0.3729, 0.8738], ["O", 0.3497, 0.1756, 0.6273], ["Hf", 0.4174, 0.2197, 0.7127], ["Pr", 0.7215, 0.7303, 0.8711], ["O", 0.0703, 0.4801, 0.7378], ["Pr", 0.8541, 0.5815, 0.9297], ["Pr", 0.034, 0.3694, 0.7876], ["O", 0.6749, 0.6052, 0.7819]]}, "structure_after_r2scan": {"lattice_angstrom": [[9.228, 5.328, 0.0], [-9.228, 5.328, 0.0], [0.0, 0.0, 46.421]], "sites_fractional": [["Si", 0.001, 0.5059, 0.5898], ["Si", 0.1666, 0.835, 0.5906], ["Si", 0.9973, 0.0003, 0.5928], ["Si", 0.1662, 0.333, 0.5901], ["Si", 0.3353, 0.6676, 0.5908], ["Si", 0.3356, 0.1669, 0.591], ["Si", 0.4943, 0.494, 0.5896], ["Si", 0.6664, 0.8369, 0.5896], ["Si", 0.5023, 0.0034, 0.591], ["Si", 0.6695, 0.3365, 0.5891], ["Si", 0.826, 0.664, 0.5914], ["Si", 0.8381, 0.173, 0.5907], ["C", 0.1698, 0.6704, 0.577], ["C", 0.3346, 0.0014, 0.5776], ["C", 0.1668, 0.1657, 0.5782], ["C", 0.3314, 0.4997, 0.5768], ["C", 0.4996, 0.8361, 0.5771], ["C", 0.4999, 0.3321, 0.5763], ["C", 0.6616, 0.6656, 0.5773], ["C", 0.8348, 0.0033, 0.5773], ["C", 0.6686, 0.1679, 0.5771], ["C", 0.8335, 0.5031, 0.5765], ["C", 0.9972, 0.833, 0.5783], ["C", 0.0026, 0.3376, 0.5768], ["Si", 0.1675, 0.6674, 0.5363], ["Si", 0.3337, 0.0003, 0.5364], ["Si", 0.1664, 0.1659, 0.5367], ["Si", 0.3326, 0.5, 0.5361], ["Si", 0.4996, 0.834, 0.5363], ["Si", 0.4997, 0.3329, 0.5359], ["Si", 0.6657, 0.6662, 0.5364], ["Si", 0.834, 0.0007, 0.5365], ["Si", 0.6669, 0.1663, 0.5363], ["Si", 0.8335, 0.5009, 0.5361], ["Si", 0.9992, 0.8331, 0.5369], ["Si", 0.0006, 0.334, 0.5362], ["C", 0.1667, 0.5, 0.5227], ["C", 0.3333, 0.8333, 0.5227], ["C", 0.1667, 1.0, 0.5227], ["C", 0.3333, 0.3333, 0.5227], ["C", 0.5, 0.6667, 0.5227], ["C", 0.5, 0.1667, 0.5227], ["C", 0.6667, 0.5, 0.5227], ["C", 0.8333, 0.8333, 0.5227], ["C", 0.6667, 1.0, 0.5227], ["C", 0.8333, 0.3333, 0.5227], ["C", 0.0, 0.6667, 0.5227], ["C", 0.0, 0.1667, 0.5227], ["Si", 0.1667, 0.5, 0.4819], ["Si", 0.3333, 0.8333, 0.4819], ["Si", 0.1667, 1.0, 0.4819], ["Si", 0.3333, 0.3333, 0.4819], ["Si", 0.5, 0.6667, 0.4819], ["Si", 0.5, 0.1667, 0.4819], ["Si", 0.6667, 0.5, 0.4819], ["Si", 0.8333, 0.8333, 0.4819], ["Si", 0.6667, 1.0, 0.4819], ["Si", 0.8333, 0.3333, 0.4819], ["Si", 0.0, 0.6667, 0.4819], ["Si", 0.0, 0.1667, 0.4819], ["C", 0.1667, 0.6667, 0.4683], ["C", 0.3333, 0.0, 0.4683], ["C", 0.1667, 0.1667, 0.4683], ["C", 0.3333, 0.5, 0.4683], ["C", 0.5, 0.8333, 0.4683], ["C", 0.5, 0.3333, 0.4683], ["C", 0.6667, 0.6667, 0.4683], ["C", 0.8333, 0.0, 0.4683], ["C", 0.6667, 0.1667, 0.4683], ["C", 0.8333, 0.5, 0.4683], ["C", 0.0, 0.8333, 0.4683], ["C", 0.0, 0.3333, 0.4683], ["Si", 0.1667, 0.6667, 0.4276], ["Si", 0.3333, 0.0, 0.4276], ["Si", 0.1667, 0.1667, 0.4276], ["Si", 0.3333, 0.5, 0.4276], ["Si", 0.5, 0.8333, 0.4276], ["Si", 0.5, 0.3333, 0.4276], ["Si", 0.6667, 0.6667, 0.4276], ["Si", 0.8333, 0.0, 0.4276], ["Si", 0.6667, 0.1667, 0.4276], ["Si", 0.8333, 0.5, 0.4276], ["Si", 0.0, 0.8333, 0.4276], ["Si", 0.0, 0.3333, 0.4276], ["C", 1.0, 0.5, 0.4142], ["C", 0.1667, 0.8333, 0.4142], ["C", 0.0, 0.0, 0.4142], ["C", 0.1667, 0.3333, 0.4142], ["C", 0.3333, 0.6667, 0.4142], ["C", 0.3333, 0.1667, 0.4142], ["C", 0.5, 0.5, 0.4142], ["C", 0.6667, 0.8333, 0.4142], ["C", 0.5, 1.0, 0.4142], ["C", 0.6667, 0.3333, 0.4142], ["C", 0.8333, 0.6667, 0.4142], ["C", 0.8333, 0.1667, 0.4142], ["Si", 1.0, 0.5, 0.3734], ["Si", 0.1667, 0.8333, 0.3734], ["Si", 0.0, 0.0, 0.3734], ["Si", 0.1667, 0.3333, 0.3734], ["Si", 0.3333, 0.6667, 0.3734], ["Si", 0.3333, 0.1667, 0.3734], ["Si", 0.5, 0.5, 0.3734], ["Si", 0.6667, 0.8333, 0.3734], ["Si", 0.5, 1.0, 0.3734], ["Si", 0.6667, 0.3333, 0.3734], ["Si", 0.8333, 0.6667, 0.3734], ["Si", 0.8333, 0.1667, 0.3734], ["C", 0.1667, 0.6667, 0.3598], ["C", 0.3333, 0.0, 0.3598], ["C", 0.1667, 0.1667, 0.3598], ["C", 0.3333, 0.5, 0.3598], ["C", 0.5, 0.8333, 0.3598], ["C", 0.5, 0.3333, 0.3598], ["C", 0.6667, 0.6667, 0.3598], ["C", 0.8333, 0.0, 0.3598], ["C", 0.6667, 0.1667, 0.3598], ["C", 0.8333, 0.5, 0.3598], ["C", 0.0, 0.8333, 0.3598], ["C", 0.0, 0.3333, 0.3598], ["H", 0.1667, 0.6667, 0.3367], ["H", 0.3333, 0.0, 0.3367], ["H", 0.1667, 0.1667, 0.3367], ["H", 0.3333, 0.5, 0.3367], ["H", 0.5, 0.8333, 0.3367], ["H", 0.5, 0.3333, 0.3367], ["H", 0.6667, 0.6667, 0.3367], ["H", 0.8333, 0.0, 0.3367], ["H", 0.6667, 0.1667, 0.3367], ["H", 0.8333, 0.5, 0.3367], ["H", 0.0, 0.8333, 0.3367], ["H", 0.0, 0.3333, 0.3367], ["Si", 0.9996, 0.5, 0.9991], ["Si", 0.1616, 0.832, 0.0002], ["Si", 0.0004, 0.9969, 0.9994], ["Si", 0.1654, 0.3299, 0.0001], ["Si", 0.3324, 0.6642, 0.0011], ["Si", 0.3405, 0.1633, 0.0006], ["Si", 0.499, 0.4962, 0.0006], ["Si", 0.6658, 0.8291, 0.9985], ["Si", 0.4959, 0.9936, 0.999], ["Si", 0.6731, 0.3434, 0.0001], ["Si", 0.8336, 0.6693, 0.0018], ["Si", 0.8323, 0.1609, 0.9961], ["C", 0.1665, 0.6656, 0.013], ["C", 0.3326, 0.9952, 0.0139], ["C", 0.1694, 0.1642, 0.0126], ["C", 0.3317, 0.4972, 0.0136], ["C", 0.5011, 0.831, 0.013], ["C", 0.5025, 0.3332, 0.014], ["C", 0.6634, 0.6647, 0.0138], ["C", 0.8318, 0.9973, 0.0118], ["C", 0.6669, 0.1664, 0.0105], ["C", 0.8378, 0.5034, 0.0144], ["C", 0.9998, 0.8347, 0.0147], ["C", 0.9967, 0.3295, 0.0119], ["Si", 0.1663, 0.6663, 0.054], ["Si", 0.3331, 0.999, 0.0542], ["Si", 0.1671, 0.1658, 0.0538], ["Si", 0.3329, 0.4995, 0.0543], ["Si", 0.5004, 0.833, 0.054], ["Si", 0.5006, 0.3336, 0.0544], ["Si", 0.6657, 0.6667, 0.0543], ["Si", 0.8327, 0.9996, 0.0534], ["Si", 0.667, 0.1666, 0.053], ["Si", 0.8343, 0.5005, 0.0545], ["Si", 0.0003, 0.834, 0.0546], ["Si", 0.9985, 0.3321, 0.0534], ["C", 0.1667, 0.5, 0.0677], ["C", 0.3333, 0.8333, 0.0677], ["C", 0.1667, 1.0, 0.0677], ["C", 0.3333, 0.3333, 0.0677], ["C", 0.5, 0.6667, 0.0677], ["C", 0.5, 0.1667, 0.0677], ["C", 0.6667, 0.5, 0.0677], ["C", 0.8333, 0.8333, 0.0677], ["C", 0.6667, 1.0, 0.0677], ["C", 0.8333, 0.3333, 0.0677], ["C", 0.0, 0.6667, 0.0677], ["C", 0.0, 0.1667, 0.0677], ["Si", 0.1667, 0.5, 0.1085], ["Si", 0.3333, 0.8333, 0.1085], ["Si", 0.1667, 1.0, 0.1085], ["Si", 0.3333, 0.3333, 0.1085], ["Si", 0.5, 0.6667, 0.1085], ["Si", 0.5, 0.1667, 0.1085], ["Si", 0.6667, 0.5, 0.1085], ["Si", 0.8333, 0.8333, 0.1085], ["Si", 0.6667, 1.0, 0.1085], ["Si", 0.8333, 0.3333, 0.1085], ["Si", 0.0, 0.6667, 0.1085], ["Si", 0.0, 0.1667, 0.1085], ["C", 0.1667, 0.6667, 0.1221], ["C", 0.3333, 0.0, 0.1221], ["C", 0.1667, 0.1667, 0.1221], ["C", 0.3333, 0.5, 0.1221], ["C", 0.5, 0.8333, 0.1221], ["C", 0.5, 0.3333, 0.1221], ["C", 0.6667, 0.6667, 0.1221], ["C", 0.8333, 0.0, 0.1221], ["C", 0.6667, 0.1667, 0.1221], ["C", 0.8333, 0.5, 0.1221], ["C", 0.0, 0.8333, 0.1221], ["C", 0.0, 0.3333, 0.1221], ["Si", 0.1667, 0.6667, 0.1627], ["Si", 0.3333, 0.0, 0.1627], ["Si", 0.1667, 0.1667, 0.1627], ["Si", 0.3333, 0.5, 0.1627], ["Si", 0.5, 0.8333, 0.1627], ["Si", 0.5, 0.3333, 0.1627], ["Si", 0.6667, 0.6667, 0.1627], ["Si", 0.8333, 0.0, 0.1627], ["Si", 0.6667, 0.1667, 0.1627], ["Si", 0.8333, 0.5, 0.1627], ["Si", 0.0, 0.8333, 0.1627], ["Si", 0.0, 0.3333, 0.1627], ["C", 1.0, 0.5, 0.1762], ["C", 0.1667, 0.8333, 0.1762], ["C", 0.0, 0.0, 0.1762], ["C", 0.1667, 0.3333, 0.1762], ["C", 0.3333, 0.6667, 0.1762], ["C", 0.3333, 0.1667, 0.1762], ["C", 0.5, 0.5, 0.1762], ["C", 0.6667, 0.8333, 0.1762], ["C", 0.5, 1.0, 0.1762], ["C", 0.6667, 0.3333, 0.1762], ["C", 0.8333, 0.6667, 0.1762], ["C", 0.8333, 0.1667, 0.1762], ["Si", 1.0, 0.5, 0.217], ["Si", 0.1667, 0.8333, 0.217], ["Si", 0.0, 0.0, 0.217], ["Si", 0.1667, 0.3333, 0.217], ["Si", 0.3333, 0.6667, 0.217], ["Si", 0.3333, 0.1667, 0.217], ["Si", 0.5, 0.5, 0.217], ["Si", 0.6667, 0.8333, 0.217], ["Si", 0.5, 1.0, 0.217], ["Si", 0.6667, 0.3333, 0.217], ["Si", 0.8333, 0.6667, 0.217], ["Si", 0.8333, 0.1667, 0.217], ["C", 0.1667, 0.6667, 0.2305], ["C", 0.3333, 0.0, 0.2305], ["C", 0.1667, 0.1667, 0.2305], ["C", 0.3333, 0.5, 0.2305], ["C", 0.5, 0.8333, 0.2305], ["C", 0.5, 0.3333, 0.2305], ["C", 0.6667, 0.6667, 0.2305], ["C", 0.8333, 0.0, 0.2305], ["C", 0.6667, 0.1667, 0.2305], ["C", 0.8333, 0.5, 0.2305], ["C", 0.0, 0.8333, 0.2305], ["C", 0.0, 0.3333, 0.2305], ["H", 0.1667, 0.6667, 0.2536], ["H", 0.3333, 0.0, 0.2536], ["H", 0.1667, 0.1667, 0.2536], ["H", 0.3333, 0.5, 0.2536], ["H", 0.5, 0.8333, 0.2536], ["H", 0.5, 0.3333, 0.2536], ["H", 0.6667, 0.6667, 0.2536], ["H", 0.8333, 0.0, 0.2536], ["H", 0.6667, 0.1667, 0.2536], ["H", 0.8333, 0.5, 0.2536], ["H", 0.0, 0.8333, 0.2536], ["H", 0.0, 0.3333, 0.2536], ["Pr", 0.3183, 0.8131, 0.6589], ["O", 0.0877, 0.6219, 0.6826], ["Pr", 0.4917, 0.9377, 0.7297], ["O", 0.813, 0.7711, 0.9132], ["O", 0.6104, 0.194, 0.8487], ["O", 0.8769, 0.883, 0.7569], ["Pr", 0.4106, 0.452, 0.8048], ["O", 0.3394, 0.6642, 0.9643], ["O", 0.4696, 0.4688, 0.6249], ["O", 0.2225, 0.1775, 0.6889], ["Pr", 0.5531, 0.6583, 0.656], ["Pr", 0.6348, 0.162, 0.7995], ["O", 0.4804, 0.4185, 0.7343], ["O", 0.8318, 0.1456, 0.9592], ["Hf", 0.4729, 0.635, 0.9399], ["Hf", 0.3128, 0.3101, 0.6541], ["O", 0.8054, 0.6591, 0.6265], ["O", 0.4817, 0.7494, 0.903], ["O", 0.1168, 0.8404, 0.8001], ["Pr", 0.2687, 0.2404, 0.933], ["O", 0.8245, 0.8491, 0.8292], ["Pr", 0.218, 0.0849, 0.7909], ["O", 0.8322, 0.6834, 0.9677], ["Pr", 0.7621, 0.0189, 0.6613], ["O", 0.5004, 0.3355, 0.6749], ["O", 0.2719, 0.5309, 0.7832], ["Hf", 0.6349, 0.4093, 0.7609], ["O", 0.0304, 0.1153, 0.9107], ["O", 0.3936, 0.7809, 0.8425], ["O", 0.9986, 0.504, 0.9636], ["Pr", 0.8828, 0.6554, 0.8111], ["O", 0.4829, 0.2759, 0.7923], ["O", 0.5528, 0.7489, 0.7432], ["O", 0.659, 0.82, 0.9615], ["O", 0.7149, 0.2142, 0.677], ["O", 0.7936, 0.4009, 0.7852], ["O", 0.0062, 0.8104, 0.7107], ["Pr", 0.9777, 0.813, 0.6559], ["O", 0.0418, 0.5434, 0.8226], ["O", 0.0057, 0.5181, 0.6245], ["Pr", 0.9875, 0.1149, 0.8594], ["O", 0.2509, 0.2262, 0.8343], ["O", 0.3483, 0.67, 0.6265], ["O", 0.3092, 0.4711, 0.9161], ["O", 0.7654, 0.98, 0.8874], ["O", 0.9894, 0.9972, 0.6283], ["Pr", 0.2679, 0.7414, 0.8], ["O", 0.7549, 0.539, 0.8548], ["O", 0.5759, 0.2137, 0.7386], ["O", 0.8184, 0.5254, 0.7319], ["O", 0.5053, 0.014, 0.6277], ["Pr", 0.3205, 0.5443, 0.7307], ["O", 0.4103, 0.0083, 0.902], ["Pr", 0.82, 0.2801, 0.7228], ["Pr", 0.4923, 0.3204, 0.8622], ["O", 0.4848, 0.9764, 0.9638], ["O", 0.8532, 0.1822, 0.8247], ["O", 0.1692, 0.3273, 0.6264], ["Hf", 0.0512, 0.6554, 0.7217], ["O", 0.2614, 0.0817, 0.7421], ["Pr", 0.0341, 0.3901, 0.6571], ["Hf", 0.5519, 0.1974, 0.6531], ["O", 0.1711, 0.8417, 0.6261], ["Pr", 0.583, 0.1856, 0.9355], ["Pr", 0.27, 0.5693, 0.8739], ["Pr", 0.5484, 0.9665, 0.8718], ["O", 0.9394, 0.1786, 0.6964], ["O", 0.6631, 0.8435, 0.6247], ["O", 0.4945, 0.3227, 0.9091], ["O", 0.8031, 0.3371, 0.9082], ["Pr", 0.2811, 0.8112, 0.9325], ["O", 0.6904, 0.3764, 0.9654], ["O", 0.6682, 0.3348, 0.624], ["O", 0.994, 0.9956, 0.9638], ["O", 0.4707, 0.5335, 0.8507], ["O", 0.4899, 0.494, 0.9649], ["O", 0.2603, 0.7473, 0.736], ["O", 0.1105, 0.6066, 0.9046], ["Pr", 0.7163, 0.8924, 0.7853], ["O", 0.4952, 0.9294, 0.7828], ["O", 0.1464, 0.8288, 0.9653], ["O", 0.8552, 0.1902, 0.6258], ["Hf", 0.852, 0.9587, 0.933], ["O", 0.3143, 0.479, 0.6788], ["Pr", 0.7433, 0.7048, 0.7252], ["Pr", 0.8646, 0.3803, 0.8592], ["Pr", 0.0215, 0.3559, 0.9286], ["O", 0.3661, 0.1622, 0.9657], ["O", 0.4123, 0.0476, 0.6885], ["Pr", 0.0412, 0.071, 0.7262], ["O", 0.7764, 0.8114, 0.6812], ["O", 0.5218, 0.8418, 0.6842], ["O", 0.1631, 0.326, 0.9649], ["O", 0.7858, 0.1248, 0.7616], ["O", 0.1182, 0.2135, 0.7704], ["O", 0.0523, 0.3414, 0.8737], ["O", 0.3488, 0.1736, 0.6274], ["Hf", 0.4014, 0.206, 0.7123], ["Pr", 0.6921, 0.7261, 0.8699], ["O", 0.0501, 0.4639, 0.738], ["Pr", 0.86, 0.5721, 0.9321], ["Pr", 0.0107, 0.35, 0.7872], ["O", 0.66, 0.5869, 0.7832]]}, "definitions": "The barrier for holes is the channel's valence edge less the insulator's, and that for electrons is the insulator's conduction edge less the channel's. By our own rule, the glass's valence edge passes over one filled level for every 20 anions, which in oxides usually puts it 0.2 to 0.7 eV under the highest, and with nitrogen can put it further. Its conduction edge passes over up to as many empty levels that are spread over fewer than ten atoms.", "notes_on_the_results": {"caveats": ["Half or more of this design's stacks partly crystallised, so its mean barriers aren't those of a wholly amorphous insulator."]}, "run_times": ["r²SCAN and HSE06 on the channel's crystal in our DFT code (8 atoms): 8 s on 16 vCPUs (Intel Xeon).", "melt, quench and vibrations of the glass with PET-MAD, 6 runs (91 atoms): 1,453 to 1,594 s each on 4 vCPUs (AMD EPYC).", "r²SCAN relaxation of the glass in our DFT code, 6 runs (91 atoms): 273 to 526 s each on 16 vCPUs (AMD EPYC, Intel Xeon).", "levels of the glass in our DFT code, once with HSE06 and twice with dielectric-dependent PBE0, 6 runs (91 atoms): 202 to 621 s each on 16 vCPUs (AMD EPYC, Intel Xeon).", "melt and quench of the insulator on the channel with PET-MAD, 10 runs (271 atoms): 1,224 to 1,669 s each on 16 vCPUs (AMD EPYC).", "r²SCAN relaxation of the stack in our DFT code, 10 runs (367 atoms): 248 to 739 s each on 16 vCPUs (AMD EPYC, Intel Xeon)."]}